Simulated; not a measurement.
{"formula": "CaZnO2", "space_group": "Pnma", "property": "Seebeck coefficient against doping and temperature", "of": {"carriers": "holes"}, "method": {"name": "Boltzmann equation at a constant relaxation time, on HSE06's bands with spin–orbit coupling, as our own script fitted them to its levels and r²SCAN's", "program": "The DFT code and BoltzTraP2 26.3.1"}, "notes": ["BoltzTraP2 interpolated the bands from 318 k-points that symmetry leaves distinct, and misses further points near the edges by about 1 meV.", "Each mass is that of one parabolic band with as many holes and the same conductivity or Seebeck coefficient.", "While one sign of carrier conducts, the coefficient depends on how the relaxation time changes with energy, and not on its length. The second set of values has scattering in proportion to the density of states, which in doped crystals missed measurements by more, nearly always falling short, and sometimes had the wrong sign.", "Doping only moves the Fermi level in the static crystal's bands, which is crude at 10²¹ per cm³. Phonon drag and polarons are left out, and whether the crystal can be so doped or so heated isn't calculated.", "The remaining notes are on the crystal's structure and ground state.", "The gap in r²SCAN is typically 20 to 30% too narrow, by our tests."], "caution": "Some of these results are doubtful; see the notes after them.", "values": {"net_doping_per_cm3": [1e+18, 1e+19, 1e+20, 1e+21], "seebeck_coefficient_microvolt_per_K": {"300 K": [686, 488, 294, 120], "600 K": [767, 568, 371, 178], "900 K": [802, 604, 406, 208]}, "seebeck_coefficient_with_scattering_by_density_of_states_microvolt_per_K": {"300 K": [624, 427, 238, 97], "600 K": [734, 536, 340, 161], "900 K": [782, 584, 386, 194]}, "seebeck_coefficient_by_axis_microvolt_per_K": {"a": {"300 K": [692, 495, 300, 126], "600 K": [773, 575, 377, 183], "900 K": [805, 607, 408, 210]}, "b": {"300 K": [656, 458, 264, 95], "600 K": [749, 552, 355, 175], "900 K": [842, 645, 449, 270]}, "c": {"300 K": [662, 463, 268, 86], "600 K": [728, 530, 332, 138], "900 K": [769, 570, 372, 178]}}, "conductivity_over_relaxation_time_1e18_per_ohm_m_s": {"300 K": [0.02, 0.2, 1.9, 18], "600 K": [0.018, 0.18, 1.8, 18], "900 K": [0.017, 0.17, 1.7, 16]}, "conductivity_over_relaxation_time_by_axis_1e18_per_ohm_m_s": {"a": {"300 K": [0.047, 0.47, 4.7, 46], "600 K": [0.046, 0.46, 4.6, 46], "900 K": [0.044, 0.44, 4.4, 43]}, "b": {"300 K": [0.0016, 0.016, 0.16, 1.2], "600 K": [0.0012, 0.012, 0.12, 1.0], "900 K": [0.0012, 0.012, 0.12, 1.1]}, "c": {"300 K": [0.01, 0.1, 0.97, 7.5], "600 K": [0.0071, 0.071, 0.7, 5.8], "900 K": [0.0056, 0.056, 0.55, 4.9]}}, "fermi_level_below_the_valence_band_top_eV": {"300 K": [-0.14, -0.08, -0.02, 0.07], "600 K": [-0.34, -0.22, -0.1, 0.05], "900 K": [-0.55, -0.37, -0.19, 0.01]}, "conductivity_mass_in_electron_masses": {"300 K": [1.4, 1.4, 1.5, 1.5], "600 K": [1.6, 1.6, 1.6, 1.6], "900 K": [1.7, 1.7, 1.7, 1.7]}, "seebeck_mass_in_electron_masses": {"300 K": [4.5, 4.5, 4.5, 4.5], "600 K": [4.2, 4.2, 4.1, 4.0], "900 K": [3.6, 3.6, 3.6, 3.4]}, "highest_power_factor_over_relaxation_time_1e10_W_per_m_K2_s": {"300 K": 27, "600 K": 56, "900 K": 71}, "doping_at_that_power_factor_per_cm3": {"300 K": 7e+20, "600 K": 1e+21, "900 K": 1e+21}, "seebeck_coefficient_at_that_power_factor_microvolt_per_K": {"300 K": 144, "600 K": 178, "900 K": 208}, "gap_of_these_bands_eV": 3.75}, "structure": {"cell": {"a": 5.58, "b": 3.183, "c": 10.709}, "sites": [["Ca", "4c", 0.1255, 0.25, 0.1417], ["Zn", "4c", 0.3705, 0.25, 0.8887], ["O", "4c", 0.1081, 0.25, 0.7446], ["O", "4c", 0.2471, 0.25, 0.4803]], "relaxed_in": "r²SCAN", "starting_structure": "a calculated one from the Alexandria database"}, "ground_state": {"method": "r²SCAN", "program": "dft", "energy_above_hull_meV_per_atom": 34, "magnetic_order": "none"}, "notes_on_the_results": {"notes": ["The bands are r²SCAN's, corrected by a fit to HSE06's own levels at 42 k-points. Near the edges the fit misses a point that is left out of it by about 6 meV, on average.", "The bands have a gap of 3.75 eV, against a gap of 2.69 eV in r²SCAN with spin–orbit coupling.", "Within 0.3 eV of their top, the valence bands have maxima at a point near k = (0, 0.32, 0) (2 valleys) and at the zone-boundary point k = (0, 0.5, 0) (one valley, 0.06 eV lower). Here k is in the reciprocal axes of the conventional cell. Near the valence band's top the fit misses one of HSE06's own levels by 34 meV, so a valley there may be only the fit's, and the holes' masses and coefficients may be well off. Valleys with a barrier of under 15 meV between them count as one.", "The values without an axis are for grains of all orientations side by side. It can conduct under 5% as well along b as it does at best, so the coefficient there is of little use.", "The highest power factor is sought among the dopings of 10¹⁷ to 10²¹ per cm³ that give the coefficient the carriers' own sign, and leave the Fermi level within 0.5 eV of the gap. At 600 and 900 K it is still rising at one of those limits."], "on_the_method": {"known_error": "In our only tests with gaps over 1 eV in r²SCAN, on three oxides and TiCoSb, whose gaps reach 2.2 eV, it fell short of all 14 measured coefficients, typically by a third."}}, "run_times": {"this_property": ["r²SCAN+SOC single point with band energies, 7 runs (16 atoms, 60 k-points): from 14 s (bands at 12 k-points) to 37 s (bands at 75 k-points) on 16 vCPUs (AMD EPYC), summing to 3.1 min.", "Gaussian-process model of a hybrid's correction to the bands, 3 runs: 1 to 2 s each on 4 vCPUs (AMD EPYC), summing to 5 s.", "HSE06+SOC single point with band energies, 3 runs (16 atoms, 30 k-points, light settings): from 1.8 min to 2.1 min (both of those: bands at 9 k-points) on 16 vCPUs, summing to 5.8 min.", "BoltzTraP2, band interpolation and Boltzmann transport (16 atoms, 14 bands, 318 irreducible k-points): 6 s on 4 vCPUs (AMD EPYC).", "BoltzTraP2, band interpolation and search for valleys (16 atoms, 14 bands, 318 irreducible k-points): 3 s on 4 vCPUs (AMD EPYC).", "Together these used 2.4 vCPU-hours."]}}